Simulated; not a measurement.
{"title": "Infrared bands before and after a step. Ligand exchange on a hydrogen-ended face, on Ge(111), with one H on each top Ge atom: Hf(NMe₂)₄ binds at Ge–H and loses NMe₂ as HNMe₂", "sort": "ligand exchange on a hydrogen-ended face", "process": "Steps of this sort occur in a precursor's half-cycle of atomic layer deposition. These molecules and this surface are one of many combinations that were calculated for comparison, and need not be a working process.", "equation": "Ge–H* + Hf(NMe₂)₄ → Ge–Hf(NMe₂)₃* + HNMe₂", "notation": "A star marks what is bound to the surface. NMe₂ is dimethylamido.", "surface": "Ge(111), with one H on each top Ge atom", "molecules": ["Hf(NMe₂)₄, tetrakis(dimethylamido)hafnium (TDMAH)", "HNMe₂, dimethylamine"], "series": [{"series": "on several surfaces: Hf(NMe₂)₄ binds at X–H and loses NMe₂ as HNMe₂", "what_changes": "the surface", "here": "Ge(111), with one H on each top Ge atom"}, {"series": "on Ge(111), with one H on each top Ge atom: M(NMe₂)₄ binds at Ge–H and loses NMe₂ as HNMe₂", "what_changes": "the central atom M", "here": "Hf"}, {"series": "on Ge(111), with one H on each top Ge atom: HfL₄ binds at Ge–H and loses L as HL", "what_changes": "the ligand L", "here": "NMe₂"}], "method": {"structures": "The slab was cut from the bulk crystal, with 3 bilayers and an H-capped back. The lowest bilayer and its H are held. The cell has r²SCAN+rVV10's own lattice constants. A learned potential (or in a few steps a rule) proposed the step's product, and r²SCAN+rVV10 in our DFT code relaxed it and the surface before the step. Lower forms may exist. The periodic cell is 12.00 by 12.00 Å at 120°, with about 10 Å of vacuum along z. For this record each method relaxed all but the 27 held atoms again, in that same cell, by our quasi-Newton optimiser on VASP's forces, to 0.015 eV/Å unless a doubt says otherwise.", "dft": "Plane-wave PAW DFT in VASP 6.6.1, with a cutoff of 520 eV, a 2×2 mesh of k-points shifted from Γ by 0.5 and 0.5 of a step, Gaussian smearing of 0.01 eV, a dipole correction, and no spin unless a note says so. The slab's Ge has no semicore shells, but for some or all of the atoms that move. A value is r²SCAN+rVV10's unless it names another method.", "vibrations": "Each method's force constants are from central differences of its forces, at ±0.03 Å, or ±0.015 Å for an H on C, N, O, F or another H. Only the atoms whose positions are listed move: the added and the reacting groups, some other groups whose bond to H the step stretches, shortens or turns, and some of the atoms that hold them. The others are held in place, and atoms that a translation of the slab relates share their constants.", "bands": "A band gathers nearby modes with one assignment, and gives their summed intensity and their mean wavenumber, weighted by the intensities of r²SCAN+rVV10's modes. Another method's modes, and those with every moving H replaced by D, are matched by overlap, and left out where that is poor. Modes under 300 cm⁻¹ aren't given, nor the slab's own, nor most that are dark because like groups move out of phase. A band's coupling is the kinetic energy that the held neighbours would have as free masses, as a share of its own. It's stated from 4%, where the band is less sure, and the band is left out from 8%, or from 30% for a ligand's own motion. Some that are given still lie among the slab's own phonons, and would mix with them.", "assignments": "Our code makes the assignments, by each bond's share of the potential energy and the bends' kinetic energies. Shares are rough for bends, and for bonds in a ring or a bridge, so a name with a share under half is unsure too. “On” lists a group's bonded neighbours, and a dash says nothing of a bond's order. Symmetric and antisymmetric compare a bridge's bonds to like atoms, and otherwise the like bonds of the atom that is named first. A skeletal bend changes the directions of the named atom's bonds to heavy atoms. Its share is scaled down above 1100 cm⁻¹, where such motion is mostly recoil. A force constant is the Cartesian one between the bond's two atoms, along the bond, and not a valence one.", "intensities": "An intensity is the usual double-harmonic one, per mole of cells, for only the named directions of the field. The normal one is from the slope of the whole cell's dipole, so it includes the slab's screening, and is that for a field in the vacuum. That slope is found from the forces in fields of ±0.1 V/Å. No in-plane one is given for a structure with spin, a gap under 0.5 eV or Born charges that failed our checks, where a band that looks weak may be strong for a field along the surface.", "anharmonicity": "“With anharmonicity” is an estimate for stretches of H, which takes each bond as a Morse oscillator whose exponent is from DFT's forces at ±0.06 Å, with one exponent for all of a carbon's H. It's rough for hydrogen-bonded groups."}, "known_errors": ["Against 31 measured bands of groups on semiconductors, r²SCAN+rVV10's wavenumbers (with anharmonicity for stretches of H, and otherwise harmonic) are a median 0.6% off, or 12 cm⁻¹, with 12 too high. 30 are within 6%, and the worst is 7% off. Of 23 differences of 20 cm⁻¹ or more between like bands, 23 have the right sign, and their median error is 30%. That passed our marks, which were a median of 2.5%, nine in ten within 6%, four signs in five, and differences to 50%.", "Intensities weren't checked on surfaces. In 21 measured bands of 8 small gases, r²SCAN+rVV10's are a median 18% off, and lie between 0.7 and 1.6 times the measured ones, which are themselves unsure by 10 to 20%.", "The former's intensities of over 10 km/mol changed by a median of under 1% (at most 87%).", "The former's intensities of over 10 km/mol changed by a median 3% (at most 25%).", "Wavenumbers are unscaled, and are for this one structure at rest, with its periodic images moving in phase. Overtones, Fermi resonances, line widths, temperature, other conformers and sites, and coupling to groups that are held are all left out."], "before_the_step": {"moving_atoms": "Ge₅H₅", "modes_given": "15 of 30", "bands": [{"assignment": "Ge–H stretch of GeH on three Ge", "at": "Ge47 Ge48 Ge49 Ge52 Ge54", "modes": 5, "harmonic_per_cm": {"r²SCAN+rVV10": 2046, "rev-vdW-DF2": 1958, "PBEsol": 1990}, "range_per_cm": [2037, 2046], "with_anharmonicity_per_cm": 1964, "harmonic_with_D_per_cm": 1456, "bond_Å": {"r²SCAN+rVV10": 1.545, "rev-vdW-DF2": 1.56, "PBEsol": 1.553}, "force_constant_eV_per_Å2": 14.8}, {"assignment": "bend of GeH on three Ge", "at": "Ge47 Ge48 Ge49 Ge52 Ge54", "modes": 10, "harmonic_per_cm": {"r²SCAN+rVV10": 568, "rev-vdW-DF2": 533, "PBEsol": 541}, "range_per_cm": [562, 576], "harmonic_with_D_per_cm": 406, "normal_intensity_km_per_mol": {"r²SCAN+rVV10": 0.0, "rev-vdW-DF2": 0.0, "PBEsol": 0.0}}], "agreement": "rev-vdW-DF2's wavenumbers lie a mean 5.2% below r²SCAN+rVV10's. PBEsol's wavenumbers lie a mean 3.7% below r²SCAN+rVV10's.", "positions_Å": "Ge47 2.00 10.39 13.60; Ge48 0.00 13.85 13.60; Ge49 2.00 17.32 13.60; Ge52 6.00 17.32 13.60; Ge54 -4.00 13.85 13.60; H65 2.01 10.39 15.14; H66 0.01 13.85 15.14; H67 2.01 17.32 15.14; H70 6.01 17.32 15.14; H72 -3.99 13.85 15.14"}, "after_the_step": {"moving_atoms": "HfGe₅C₆H₂₂N₃", "modes_given": "75 of 111", "bands": [{"assignment": "antisymmetric C–H stretch of CH₃ on N", "at": "C83 C94 C103", "modes": 3, "harmonic_per_cm": {"r²SCAN+rVV10": 3097, "rev-vdW-DF2": 3016, "PBEsol": 3024}, "with_anharmonicity_per_cm": 2966, "harmonic_with_D_per_cm": 2291, "normal_intensity_km_per_mol": {"r²SCAN+rVV10": 0.9, "rev-vdW-DF2": 1.1, "PBEsol": 0.7}, "bond_Å": {"r²SCAN+rVV10": 1.092, "rev-vdW-DF2": 1.1, "PBEsol": 1.103}, "force_constant_eV_per_Å2": 29.9}, {"assignment": "antisymmetric C–H stretch of CH₃ on N", "at": "C83 C85 C92 C94 C101 C103", "modes": 9, "harmonic_per_cm": {"r²SCAN+rVV10": 2995, "rev-vdW-DF2": 2909, "PBEsol": 2923}, "range_per_cm": [2992, 3013], "with_anharmonicity_per_cm": 2866, "harmonic_with_D_per_cm": 2219, "normal_intensity_km_per_mol": {"r²SCAN+rVV10": 120, "rev-vdW-DF2": 110, "PBEsol": 100}, "bond_Å": {"r²SCAN+rVV10": 1.1, "rev-vdW-DF2": 1.109, "PBEsol": 1.111}, "force_constant_eV_per_Å2": 27.8}, {"assignment": "symmetric C–H stretch of CH₃ on N", "at": "C83 C85 C92 C94 C101 C103", "modes": 6, "harmonic_per_cm": {"r²SCAN+rVV10": 2952, "rev-vdW-DF2": 2872, "PBEsol": 2880}, "range_per_cm": [2932, 2953], "with_anharmonicity_per_cm": 2822, "harmonic_with_D_per_cm": 2121, "normal_intensity_km_per_mol": {"r²SCAN+rVV10": 69, "rev-vdW-DF2": 73, "PBEsol": 58}, "bond_Å": {"r²SCAN+rVV10": 1.1, "rev-vdW-DF2": 1.109, "PBEsol": 1.111}, "force_constant_eV_per_Å2": 27.7}, {"assignment": "Ge–H stretch of GeH on three Ge", "at": "Ge47 Ge48 Ge52 Ge54", "modes": 4, "harmonic_per_cm": {"r²SCAN+rVV10": 2026, "rev-vdW-DF2": 1931, "PBEsol": 1962}, "range_per_cm": [2007, 2029], "with_anharmonicity_per_cm": 1943, "harmonic_with_D_per_cm": 1442, "bond_Å": {"r²SCAN+rVV10": 1.549, "rev-vdW-DF2": 1.565, "PBEsol": 1.557}, "force_constant_eV_per_Å2": 14.3}, {"assignment": "antisymmetric deformation of CH₃ on N", "at": "C83 C85 C92 C94 C101 C103", "mixed_with": "umbrella of CH₃ on N (8%)", "modes": 12, "harmonic_per_cm": {"r²SCAN+rVV10": 1479, "rev-vdW-DF2": 1435, "PBEsol": 1412}, "range_per_cm": [1438, 1510], "harmonic_with_D_per_cm": 1061, "normal_intensity_km_per_mol": {"r²SCAN+rVV10": 22, "rev-vdW-DF2": 17, "PBEsol": 24}}, {"assignment": "umbrella of CH₃ on N", "at": "C83 C85 C92 C94 C101 C103", "mixed_with": "antisymmetric deformation of CH₃ on N (13%)", "modes": 6, "harmonic_per_cm": {"r²SCAN+rVV10": 1445, "rev-vdW-DF2": 1406, "PBEsol": 1380}, "range_per_cm": [1419, 1457], "harmonic_with_D_per_cm": 1100, "normal_intensity_km_per_mol": {"r²SCAN+rVV10": 6.0, "rev-vdW-DF2": 7.1, "PBEsol": 8.1}}, {"assignment": "rock of CH₃ on N", "at": "C83 C85 C92 C94 C101 C103", "share_percent": 58, "mixed_with": "antisymmetric deformation of CH₃ on N (18%)", "modes": 3, "harmonic_per_cm": {"r²SCAN+rVV10": 1285, "rev-vdW-DF2": 1246, "PBEsol": 1246}, "normal_intensity_km_per_mol": {"r²SCAN+rVV10": 11, "rev-vdW-DF2": 11, "PBEsol": 15}}, {"assignment": "antisymmetric N–C stretch of CH₃ on N", "at": "C83 C85 C92 C94 C101 C103", "share_percent": 74, "modes": 3, "harmonic_per_cm": {"r²SCAN+rVV10": 1173, "rev-vdW-DF2": 1144, "PBEsol": 1171}, "range_per_cm": [1173, 1178], "normal_intensity_km_per_mol": {"r²SCAN+rVV10": 11, "rev-vdW-DF2": 7.5, "PBEsol": 4.8}, "bond_Å": {"r²SCAN+rVV10": 1.449, "rev-vdW-DF2": 1.454, "PBEsol": 1.445}, "force_constant_eV_per_Å2": 20.4}, {"assignment": "rock of CH₃ on N", "at": "C83 C85 C92 C94 C101 C103", "modes": 3, "harmonic_per_cm": {"r²SCAN+rVV10": 1147, "rev-vdW-DF2": 1112, "PBEsol": 1098}, "range_per_cm": [1144, 1149], "harmonic_with_D_per_cm": 922, "normal_intensity_km_per_mol": {"r²SCAN+rVV10": 4.6, "rev-vdW-DF2": 5.9, "PBEsol": 3.6}}, {"assignment": "rock of CH₃ on N", "at": "C83 C85 C92 C94 C101 C103", "mixed_with": "antisymmetric N–C stretch of CH₃ on N (8%)", "modes": 6, "harmonic_per_cm": {"r²SCAN+rVV10": 1083, "rev-vdW-DF2": 1050, "PBEsol": 1039}, "range_per_cm": [1077, 1095], "harmonic_with_D_per_cm": 831, "normal_intensity_km_per_mol": {"r²SCAN+rVV10": 0.8, "rev-vdW-DF2": 0.4, "PBEsol": 0.0}}, {"assignment": "symmetric N–C stretch of CH₃ on N", "at": "C83 C85 C92 C94 C101 C103", "share_percent": 77, "modes": 3, "harmonic_per_cm": {"r²SCAN+rVV10": 967, "rev-vdW-DF2": 945, "PBEsol": 960}, "range_per_cm": [956, 968], "harmonic_with_D_per_cm": 839, "normal_intensity_km_per_mol": {"r²SCAN+rVV10": 9.9, "rev-vdW-DF2": 9.9, "PBEsol": 8.0}, "bond_Å": {"r²SCAN+rVV10": 1.452, "rev-vdW-DF2": 1.457, "PBEsol": 1.447}, "force_constant_eV_per_Å2": 19.9}, {"assignment": "bend of GeH on three Ge", "at": "Ge47 Ge48 Ge52 Ge54", "modes": 8, "harmonic_per_cm": {"r²SCAN+rVV10": 575, "rev-vdW-DF2": 539, "PBEsol": 543}, "range_per_cm": [560, 599], "harmonic_with_D_per_cm": 411, "normal_intensity_km_per_mol": {"r²SCAN+rVV10": 0.1, "rev-vdW-DF2": 0.1, "PBEsol": 0.1}}, {"assignment": "antisymmetric Hf–N stretch of N on two C and Hf", "at": "N84 N93 N102", "share_percent": 48, "mixed_with": "rock of CH₃ on N (26%); symmetric N–C stretch of CH₃ on N (18%)", "modes": 2, "harmonic_per_cm": {"r²SCAN+rVV10": 543, "rev-vdW-DF2": 529, "PBEsol": 528}, "harmonic_with_D_per_cm": 482, "normal_intensity_km_per_mol": {"r²SCAN+rVV10": 0.1, "rev-vdW-DF2": 0.0, "PBEsol": 0.0}, "bond_Å": {"r²SCAN+rVV10": 2.008, "rev-vdW-DF2": 2.018, "PBEsol": 2.006}, "force_constant_eV_per_Å2": 20.0}, {"assignment": "symmetric Hf–N stretch of N on two C and Hf", "at": "N84 N102", "share_percent": 47, "mixed_with": "rock of CH₃ on N (22%); symmetric N–C stretch of CH₃ on N (19%)", "modes": 1, "harmonic_per_cm": {"r²SCAN+rVV10": 538, "rev-vdW-DF2": 525, "PBEsol": 522}, "harmonic_with_D_per_cm": 476, "normal_intensity_km_per_mol": {"r²SCAN+rVV10": 1.3, "rev-vdW-DF2": 1.3, "PBEsol": 1.5}, "bond_Å": {"r²SCAN+rVV10": 2.008, "rev-vdW-DF2": 2.018, "PBEsol": 2.006}, "force_constant_eV_per_Å2": 20.0}, {"assignment": "torsion of CH₃ on N", "at": "C85 C92 C101", "share_percent": 57, "mixed_with": "skeletal bend at Hf on Ge and three N (13%); Hf–N stretch of N on two C and Hf (10%)", "modes": 5, "harmonic_per_cm": {"r²SCAN+rVV10": 338, "rev-vdW-DF2": 324, "PBEsol": 314}, "range_per_cm": [301, 360], "harmonic_with_D_per_cm": 259, "normal_intensity_km_per_mol": {"r²SCAN+rVV10": 8.9, "rev-vdW-DF2": 9.5, "PBEsol": 9.3}}, {"assignment": "skeletal bend at Hf on Ge and three N", "at": "Hf73", "share_percent": 36, "mixed_with": "skeletal bend at N on two C and Hf (33%); torsion of CH₃ on N (21%)", "modes": 1, "harmonic_per_cm": {"r²SCAN+rVV10": 320, "rev-vdW-DF2": 300, "PBEsol": 300}, "harmonic_with_D_per_cm": 294}], "agreement": "rev-vdW-DF2's wavenumbers lie a mean 3.4% below r²SCAN+rVV10's, and it agrees on the order of 16 of 16 pairs of bands 20 to 200 cm⁻¹ apart. PBEsol's wavenumbers lie a mean 3.5% below r²SCAN+rVV10's, and it agrees on the order of 16 of 16 pairs of bands 20 to 200 cm⁻¹ apart.", "positions_Å": "Ge47 2.00 10.39 13.58; Ge48 0.00 13.85 13.57; Ge49 2.00 17.32 13.90; Ge52 -5.99 17.32 13.57; Ge54 -4.00 13.85 13.57; H65 2.00 10.39 15.13; H66 -0.10 13.81 15.11; H70 -5.90 17.25 15.11; H72 -3.99 13.85 15.12; Hf73 2.01 17.31 16.70; C83 4.14 15.25 18.00; N84 2.92 15.63 17.33; C85 2.01 14.51 17.16; H86 4.69 14.50 17.41; H87 4.79 16.11 18.15; H88 3.93 14.80 18.98; H89 1.11 14.82 16.61; H90 1.69 14.09 18.12; H91 2.47 13.71 16.56; C92 4.44 18.71 17.15; N93 3.01 18.93 17.33; C94 2.74 20.19 18.00; H95 4.62 17.77 16.61; H96 4.97 18.65 18.12; H97 4.90 19.50 16.55; H98 1.67 20.32 18.15; H99 3.23 20.22 18.99; H100 3.12 21.04 17.41; C101 -0.41 18.71 17.16; N102 0.11 17.37 17.33; C103 -0.84 16.50 18.00; H104 0.31 19.34 16.61; H105 -1.33 18.72 16.56; H106 -0.62 19.20 18.12; H107 -0.42 15.51 18.15; H108 -1.12 16.91 18.98; H109 -1.76 16.40 17.41"}, "difference_spectrum": {"about": "r²SCAN+rVV10's harmonic spectrum of the moving groups alone, after the step less before, for a field along the normal, with Gaussian lines 20 cm⁻¹ wide at half height. These are its largest peaks above 1020 cm⁻¹ that come from the bands given, each as the km/mol of one line of the same height. A band that only shifts makes a loss beside a gain, though one of the two can be too low or too weak to be listed. Gases aren't included. Nor are any groups that were held, whose intensities can change by as much or more, as an adsorbate screens or turns them.", "peaks": [{"per_cm": 2995, "gain": 110, "mostly": "antisymmetric C–H stretch of CH₃ on N"}, {"per_cm": 2953, "mostly": "symmetric C–H stretch of CH₃ on N"}, {"per_cm": 2047, "mostly": "Ge–H stretch of GeH on three Ge"}, {"per_cm": 2026, "mostly": "Ge–H stretch of GeH on three Ge"}, {"per_cm": 1509, "gain": 7.5, "mostly": "antisymmetric deformation of CH₃ on N"}, {"per_cm": 1466, "mostly": "antisymmetric deformation of CH₃ on N"}, {"per_cm": 1420, "gain": 1.9, "mostly": "umbrella of CH₃ on N"}, {"per_cm": 1285, "mostly": "rock of CH₃ on N"}, {"per_cm": 1173, "mostly": "antisymmetric N–C stretch of CH₃ on N"}, {"per_cm": 1147, "gain": 4.6, "mostly": "rock of CH₃ on N"}], "held_groups": "By PBEsol's forces in fields of ±0.1 V/Å, and with each bond as a local mode, the held bonds' stretches' summed normal intensity goes from 95 to 84 km/mol for 4 Ge–H."}, "run_times": ["r²SCAN+rVV10 relaxation in VASP, after a rough warm-up in PBEsol, 2 runs (72 to 99 atoms): 659 to 3,475 s each on 32 vCPUs (AMD EPYC).", "r²SCAN+rVV10 force constants and dipole derivatives by finite differences in VASP, after a rough warm-up in PBEsol, 12 runs (72 to 99 atoms): 2,086 to 8,608 s each on 32 vCPUs (AMD EPYC, Intel Xeon).", "r²SCAN+rVV10 forces in two fields along the normal in VASP, after a rough warm-up in PBEsol, 2 runs (72 to 99 atoms): 1,019 to 1,419 s each on 32 vCPUs (AMD EPYC).", "rev-vdW-DF2 relaxation in VASP, after a rough warm-up in PBEsol, 2 runs (72 to 99 atoms): 1,321 to 3,570 s each on 16 vCPUs (AMD EPYC, Intel Xeon).", "rev-vdW-DF2 force constants and dipole derivatives by finite differences in VASP, after a rough warm-up in PBEsol, 7 runs (72 to 99 atoms): 2,596 to 11,891 s each on 16 vCPUs (AMD EPYC, Intel Xeon).", "rev-vdW-DF2 forces in two fields along the normal in VASP, after a rough warm-up in PBEsol, 2 runs (72 to 99 atoms): 845 to 1,345 s each on 16 vCPUs (AMD EPYC, Intel Xeon).", "PBEsol relaxation in VASP, after a rough warm-up in PBEsol, 2 runs (72 to 99 atoms): 350 to 1,962 s each on 16 vCPUs (AMD EPYC).", "PBEsol force constants and dipole derivatives by finite differences in VASP, after a rough warm-up in PBEsol, 7 runs (72 to 99 atoms): 1,189 to 9,241 s each on 16 vCPUs (AMD EPYC).", "PBEsol Born charges by perturbation theory in VASP, after a rough warm-up in PBEsol, 2 runs (72 to 99 atoms): 3,457 to 8,111 s each on 16 vCPUs (AMD EPYC, Intel Xeon).", "PBEsol forces in two fields along the normal in VASP, after a rough warm-up in PBEsol, 2 runs (72 to 99 atoms): 391 to 729 s each on 16 vCPUs (AMD EPYC)."]}